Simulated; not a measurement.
{"material": "I4/mmm In(101) on I-42d CuInSe₂(101)", "family": "metals on semiconductors and insulators", "design": {"substrate": "CuInSe2", "film": "In", "fit": 1}, "method": "One abrupt interface between two stoichiometric slabs in vacuum, at 0 K, with the film strained to the substrate. Indices are on the axes of each space group's standard setting. Each crystal was relaxed beforehand in r²SCAN+rVV10 in VASP. The learned potential PET-MAD ranked its faces and endings, and with D3 chose the arrangement, and but for magnetic metals and some other magnets set the film's thinning and inner displacements and each slab's far face, which DFT holds as they are. r²SCAN+rVV10 in our DFT code (PAW, 480 eV, dipole correction) relaxed up to 6 Å on each side of the interface, and the same atoms of each slab alone, for up to three pairs of endings. The values are those of the pair with the highest work of separation less the cost of its two cuts, which is the potential's less what the bare slabs gain in DFT. Band edges are those of the unstrained bulk crystals in HSE06, plus any spin–orbit shift from r²SCAN in VASP, lined up by the atoms' potentials in each slab's middle, and followed to the interface along any field there.", "check_against_measurements": {"summary": "The barriers were compared with published measurements on 249 pairs, whatever face was measured and with a pair's two barriers related by its measured gap, and were 0.45 eV off for electrons and 0.53 for holes (root mean square), with the largest misses on wide gaps. Their differences between two substrates under one metal beat predicting none, though for electrons only narrowly without the gaps of over 5 eV, but those between two metals on one substrate didn't: they were 0.44 eV off against 0.38, though 70% of those measured at 0.2 eV or more had the right sign. The works were compared with those of 62 pairs, mostly from liquid drops on ceramics or glass and then raised by 28% (the median by which the solid metals' calculated surface energies exceed their liquids' measured surface tensions), and were 0.76 J/m² too high on average, most of all on nitrides, SiC and diamond, and their differences were worse than predicting none (1.04 against 0.54 J/m²). The dipole is unchecked. Where two metals' barriers were calculated to differ by 0.65 eV or more, the measured difference was typically a third of that, so a ranking of metals is the calculation's, and may not hold in real contacts. The 25 electron barriers that were calculated at 0.6 eV or less, with 1.5 eV or more for holes, were 0.5 eV too low on average. About a fifth of the library was added after this comparison: most of its magnets, ordered alloys and semimetals, every crystal of over 24 atoms, and those with Pr, Nd or a noble gas. Eleven electron barriers with those metals, seven of them Cr's, were then 0.77 eV off, or 0.43 without Cr on BN, which was 2.2 eV too low. Three more were stopped unfinished.", "properties": {"electron barrier": {"bar": "missed, with an error in a change of substrate of 0.63 eV, against a bar of 0.40 and 1.31 for predicting no change", "least_change_taken_as_resolved": "0.65 eV"}, "hole barrier": {"bar": "missed, with an error in a change of substrate of 0.80 eV, against a bar of 0.40 and 1.71 for predicting no change", "least_change_taken_as_resolved": "0.8 eV"}}, "failed": {"a barrier's change between two metals on one substrate": "an error of 0.44 eV, against a bar of 0.40 and 0.38 for predicting no change", "work of separation": "an error in a change of 1.04 J/m², against a bar of 0.45 and 0.54 for predicting no change"}}, "warnings": ["Nothing tests how far the two crystals would react in time, or whether this interface could be grown. Other faces, endings or oxygen contents can give very different values."], "caution": "Some of these results are doubtful; see the notes after them.", "substrate": {"formula": "CuInSe2", "space_group": "I-42d", "face": "(101)", "cells_in_the_ending": 1, "outer_planes_before_relaxing": "Se, In at 0.8 Å, Se at 1.5 Å, In at 2.1 Å", "on_the_relaxed_bare_face": "each element's outermost atom lies at a depth of 0.0 Å for Se, 1.4 Å for In and 3.2 Å for Cu", "hse06_gap_eV": 0.74, "r2scan_rvv10_gap_without_spin_orbit_coupling_eV": 0.03, "spin_orbit_coupling_included": true, "bare_ionisation_energy_eV": 5.65, "bare_electron_affinity_eV": 4.91}, "film": {"formula": "In", "space_group": "I4/mmm", "face": "(101)", "cells_in_the_ending": 1, "outer_planes_before_relaxing": "In, In at 2.7 Å", "note": "The lattice lengths are the unstrained crystal's, and the bare levels the strained film's.", "bare_work_function_eV": 3.98}, "fit": "8 cells of In(101) on 2 of CuInSe₂(101), with [10-1] along [010], in 75.1 Å² and 120 atoms; the film is strained by +0.4% and −1.9% in the plane and +1.5% along its normal", "values": {"electron_barrier_eV": -0.02, "hole_barrier_eV": 0.76, "work_of_separation_J_per_m2": 0.74, "shortest_distance_across_A": 2.77, "interface_dipole_eV": -0.91}, "standard_errors": {"electron_barrier_eV": 0.2, "hole_barrier_eV": 0.2, "interface_dipole_eV": 0.2}, "definitions": {"electron_barrier_eV": "The substrate's conduction edge less the Fermi level.", "hole_barrier_eV": "The Fermi level less the substrate's valence edge.", "work_of_separation_J_per_m2": "The energy to part the interface into two relaxed slabs, with the film still strained.", "shortest_distance_across_A": "The shortest distance between an atom of the substrate and one of the film.", "interface_dipole_eV": "How far joining raises the film's levels against the substrate's, from where a common vacuum level puts them.", "standard_errors": "Rough allowances for tied endings, a field in a slab, charge in r²SCAN's bands or a semimetal's gap on the k-mesh. They aren't statistical, and leave out the method's own error."}, "search": ["the learned potential PET-MAD, with D3's dispersion, relaxed 32 placings of 2 pairs of endings, and has a work of separation of 0.71 J/m² for this one", "CuInSe₂ ends, before relaxing and in one cell of its face, in Se, In at 0.8 Å, Se at 1.5 Å, In at 2.1 Å"], "other_endings": ["in the same DFT with CuInSe₂ ending in Cu, Se at 0.6 Å, Cu at 1.3 Å, Se at 1.8 Å, which ranks 0.10 J/m² behind: electron barrier −0.26 eV, hole barrier 1.00 eV, dipole −0.60 eV and work of separation 0.64 J/m², with a bare ionisation energy of 5.58 eV for CuInSe₂ and In–Cu nearest across (its joined cell's furthest atom, of In, moved 1.61 Å; less sure, for charge in r²SCAN's own bands, a negative barrier, a rearranged joined cell and a rearranged bare slab)"], "bonding": "shortest distance across 2.77 Å (In–Se, the film's atom first); contacts within 1.17 times their covalent radii and 0.7 Å of both atoms' shortest: In–Se 8.0 per nm² at 2.77–2.94 Å, In–In 2.7 per nm² at 2.87–2.92 Å", "structure": {"cell_A": [[5.786, 0.0, 0.0], [0.0, 12.975, 0.0], [0.0, 0.0, 51.84]], "symbols": "Cu Se Cu Se In Se In Se Cu Se Cu Se In Se In Se Cu Se Cu Se In Se In Se Cu Se Cu Se In Se In Se Cu Se Cu Se In Se In Se Cu Se Cu Se In Se In Se Cu Se Cu Se In Se In Se Cu Se Cu Se In Se In Se Cu Se Cu Se In Se In Se Cu Se Cu Se In Se In Se In In In In In In In In In In In In In In In In In In In In In In In In In In In In In In In In In In In In In In In In", "substrate_atoms": 80, "positions_from_the_learned_potential_A": [[0.0, 0.68, 7.55], [1.61, 2.06, 6.78], [0.3, 3.38, 8.15], [1.3, 5.73, 8.33], [2.78, 1.39, 8.97], [4.43, 3.28, 9.78], [2.87, 5.31, 10.37], [1.46, 0.8, 11.18], [0.0, 2.65, 11.67], [1.27, 4.6, 12.32], [2.89, 0.06, 12.96], [4.34, 1.92, 13.45], [2.89, 3.94, 14.26], [4.51, 5.89, 14.9], [0.0, 1.35, 15.55], [1.45, 3.37, 16.36], [0.0, 5.23, 16.85], [4.16, 0.69, 17.49], [2.89, 2.64, 18.14], [4.34, 4.5, 18.63], [0.0, 0.04, 19.44], [1.62, 1.98, 20.08], [0.0, 3.93, 20.73], [1.45, 5.95, 21.53], [2.89, 1.33, 22.03], [4.16, 3.27, 22.67], [2.89, 5.22, 23.32], [1.45, 0.59, 23.81], [0.0, 2.62, 24.62], [1.62, 4.56, 25.26], [2.89, 0.02, 25.91], [4.34, 2.03, 26.71], [2.89, 3.89, 27.19], [4.16, 5.84, 27.83], [0.02, 1.34, 28.5], [1.49, 3.17, 29.01], [0.03, 5.19, 29.73], [4.41, 0.7, 30.37], [2.6, 2.47, 31.34], [4.37, 4.52, 31.81], [2.89, 7.17, 7.55], [4.5, 8.55, 6.78], [3.19, 9.86, 8.15], [4.2, 12.22, 8.33], [5.67, 7.87, 8.97], [1.54, 9.77, 9.78], [5.76, 11.8, 10.37], [4.35, 7.29, 11.18], [2.89, 9.14, 11.67], [4.16, 11.09, 12.32], [0.0, 6.54, 12.96], [1.45, 8.41, 13.45], [0.0, 10.43, 14.26], [1.62, 12.38, 14.9], [2.89, 7.83, 15.55], [4.34, 9.85, 16.36], [2.89, 11.72, 16.85], [1.27, 7.18, 17.49], [5.79, 9.12, 18.14], [1.45, 10.99, 18.63], [2.89, 6.52, 19.44], [4.51, 8.47, 20.08], [2.89, 10.41, 20.73], [4.34, 12.44, 21.53], [0.0, 7.81, 22.03], [1.27, 9.76, 22.67], [5.79, 11.7, 23.32], [4.34, 7.08, 23.81], [2.89, 9.1, 24.62], [4.51, 11.05, 25.26], [0.0, 6.51, 25.91], [1.45, 8.52, 26.72], [5.78, 10.37, 27.2], [1.24, 12.34, 27.82], [2.95, 7.82, 28.48], [4.38, 9.66, 29.02], [2.87, 11.65, 29.73], [1.59, 7.2, 30.37], [5.5, 8.95, 31.35], [1.39, 11.08, 31.79], [4.45, 9.08, 45.06], [5.45, 10.7, 42.33], [3.55, 10.71, 39.66], [4.61, 8.68, 37.06], [4.92, 7.77, 33.92], [1.56, 10.7, 45.06], [2.55, 12.32, 42.33], [0.66, 12.33, 39.66], [1.84, 10.8, 37.06], [2.1, 8.99, 34.52], [4.45, 12.32, 45.06], [5.45, 0.97, 42.33], [3.55, 0.97, 39.66], [4.54, 12.79, 37.04], [5.2, 10.7, 34.91], [1.56, 0.97, 45.06], [2.55, 2.59, 42.33], [0.66, 2.6, 39.66], [1.56, 1.08, 36.92], [2.59, 12.21, 34.24], [4.45, 2.59, 45.06], [5.45, 4.21, 42.33], [3.55, 4.22, 39.66], [4.27, 2.48, 35.36], [5.32, 0.07, 32.92], [1.56, 4.21, 45.06], [2.55, 5.83, 42.33], [0.66, 5.84, 39.66], [1.77, 4.12, 36.98], [1.46, 2.09, 33.92], [4.45, 5.83, 45.06], [5.45, 7.45, 42.33], [3.55, 7.46, 39.66], [4.59, 5.46, 36.79], [0.26, 4.86, 34.12], [1.56, 7.46, 45.06], [2.55, 9.07, 42.33], [0.66, 9.08, 39.66], [1.7, 7.24, 37.01], [2.45, 6.34, 32.87]], "relaxed_positions_A": [[0.0, 0.68, 7.55], [1.61, 2.06, 6.78], [0.3, 3.38, 8.15], [1.3, 5.73, 8.33], [2.78, 1.39, 8.97], [4.43, 3.28, 9.78], [2.87, 5.31, 10.37], [1.46, 0.8, 11.18], [0.0, 2.65, 11.67], [1.27, 4.6, 12.32], [2.89, 0.06, 12.96], [4.34, 1.92, 13.45], [2.89, 3.94, 14.26], [4.51, 5.89, 14.9], [0.0, 1.35, 15.55], [1.45, 3.37, 16.36], [0.0, 5.23, 16.85], [4.16, 0.69, 17.49], [2.89, 2.64, 18.14], [4.34, 4.5, 18.63], [0.0, 0.04, 19.44], [1.62, 1.98, 20.08], [0.0, 3.93, 20.73], [1.45, 5.95, 21.53], [2.89, 1.33, 22.03], [4.16, 3.27, 22.67], [2.89, 5.22, 23.32], [1.45, 0.59, 23.81], [0.0, 2.62, 24.62], [1.62, 4.56, 25.26], [2.89, 0.02, 25.91], [4.34, 2.04, 26.71], [2.9, 3.9, 27.19], [4.16, 5.84, 27.83], [0.03, 1.34, 28.49], [1.5, 3.16, 29.0], [0.04, 5.17, 29.73], [4.39, 0.71, 30.33], [2.58, 2.46, 31.34], [4.43, 4.47, 31.83], [2.89, 7.17, 7.55], [4.5, 8.55, 6.78], [3.19, 9.86, 8.15], [4.2, 12.22, 8.33], [5.67, 7.87, 8.97], [1.54, 9.77, 9.78], [5.76, 11.8, 10.37], [4.35, 7.29, 11.18], [2.89, 9.14, 11.67], [4.16, 11.09, 12.32], [0.0, 6.54, 12.96], [1.45, 8.41, 13.45], [0.0, 10.43, 14.26], [1.62, 12.38, 14.9], [2.89, 7.83, 15.55], [4.34, 9.85, 16.36], [2.89, 11.72, 16.85], [1.27, 7.18, 17.49], [5.79, 9.12, 18.14], [1.45, 10.99, 18.63], [2.89, 6.52, 19.44], [4.51, 8.47, 20.08], [2.89, 10.41, 20.73], [4.34, 12.44, 21.53], [0.0, 7.81, 22.03], [1.27, 9.76, 22.67], [5.79, 11.7, 23.32], [4.34, 7.08, 23.81], [2.89, 9.1, 24.62], [4.51, 11.05, 25.26], [0.0, 6.51, 25.91], [1.45, 8.53, 26.71], [5.77, 10.38, 27.21], [1.24, 12.34, 27.82], [2.95, 7.83, 28.46], [4.38, 9.65, 29.03], [2.87, 11.63, 29.73], [1.59, 7.19, 30.35], [5.47, 8.87, 31.37], [1.35, 11.06, 31.77], [4.41, 9.19, 45.13], [5.41, 10.8, 42.4], [3.51, 10.81, 39.72], [4.5, 8.6, 37.07], [5.05, 7.74, 34.03], [1.52, 10.81, 45.13], [2.52, 12.43, 42.4], [0.62, 12.44, 39.72], [1.78, 10.88, 37.07], [2.17, 9.03, 34.49], [4.41, 12.43, 45.13], [5.41, 1.07, 42.4], [3.51, 1.08, 39.72], [4.44, 12.8, 37.11], [5.14, 10.69, 35.0], [1.52, 1.08, 45.13], [2.52, 2.7, 42.4], [0.62, 2.7, 39.72], [1.48, 1.15, 37.0], [2.63, 12.19, 34.16], [4.41, 2.7, 45.13], [5.41, 4.32, 42.4], [3.51, 4.33, 39.72], [4.28, 2.49, 35.43], [5.32, 0.08, 32.87], [1.52, 4.32, 45.13], [2.52, 5.94, 42.4], [0.62, 5.95, 39.72], [1.71, 4.21, 37.06], [1.5, 2.02, 33.96], [4.41, 5.94, 45.13], [5.41, 7.56, 42.4], [3.51, 7.57, 39.72], [4.55, 5.46, 36.72], [0.44, 4.83, 34.09], [1.52, 7.56, 45.13], [2.52, 9.18, 42.4], [0.62, 9.19, 39.72], [1.58, 7.38, 37.08], [2.59, 6.37, 32.82]], "largest_force_eV_per_A": 0.033}, "notes_on_the_results": {"known_limit": "Against measurements of liquid metals on crystals with a gap, this method's works of separation did worse than predicting no change. They are those of ideal, clean faces, and can be many times the measured ones, above all on diamond, SiC and nitrides. Our DFT code often warns that a k-mesh, which is shifted off Γ, lacks the crystal's symmetry. For 107 bulk crystals with that warning, the HSE06 gaps were within 0.1 eV of VASP's. Its effect on the slabs is untested. ", "warnings": ["r²SCAN all but closes CuInSe₂'s gap, so its edges are less sure.", "The Fermi level has reached r²SCAN's own conduction band, whose carriers hold it back, so the barriers are less sure. The edges are read just behind the relaxed atoms.", "A negative barrier's size isn't reliable, since the edges were corrected after the charge had settled, and the k-mesh misses the band's extremum. It means that there is little or no barrier, and that the other is about the gap.", "The joined cell has rearranged, moving an atom of In in In by 1.7 Å, and another search could end elsewhere.", "The calculated cell of In differs in shape from its measured one by over 5%, so the fit and the strains may not be the real crystal's."]}, "run_times": ["structure search with the learned potential PET-MAD and D3 (120 atoms): 211 s on 16 vCPUs (AMD EPYC).", "r²SCAN+rVV10 potentials and edges of a bulk crystal in our DFT code (8 atoms): 10 s on 16 vCPUs (AMD EPYC).", "HSE06 band edges of a bulk crystal in our DFT code (8 atoms): 13 s on 16 vCPUs (AMD EPYC).", "r²SCAN+rVV10 relaxation of a slab in our DFT code, 5 runs (40 to 120 atoms): 49 to 766 s each on 16 vCPUs (AMD EPYC).", "r²SCAN+rVV10 single point of a slab in our DFT code, 2 runs (120 atoms): 203 to 388 s each on 60 vCPUs (AMD EPYC, Intel Xeon).", "r²SCAN+rVV10 single point of a slab in our DFT code, 3 runs (40 to 80 atoms): 48 to 219 s each on 16 vCPUs (AMD EPYC, Intel Xeon)."]}